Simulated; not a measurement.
{"formula": "LaRuIn5", "space_group": "P4/mmm", "property": "orbital make-up of the electronic states", "method": {"name": "r²SCAN, with Löwdin's projections of the states", "program": "our DFT code", "known_error": "In our tests on 61 crystals, our DFT code and VASP agreed within 0.05 eV on a centre and 1 point on a share nine times in ten, but another choice of orbitals often changes a share by 10 to 60% of itself, and typically moves a centre by 0.1 eV, or by 0.3 for an early metal's d and 0.7 for a metal's p."}, "notes": ["Our DFT code projects the states on free atoms' orbitals, made orthogonal by Löwdin's method, and our own script averages over energy, so counts and shares are approximate.", "A shell's centre is the mean energy of the middle 80% of its filled states, over all its element's atoms, and its marks are the means around their 10% and 90% points. Its count includes its share of the bonds, so a formally empty shell has one too.", "Energies are from the Fermi level, and states are counted down to −12 eV, or −17 for La 5d, In 5s and In 5p. A shell may have gaps between its marks, so its centre is a mean and needn't be a level. Weight in a distant band can pull a mark far out, and the centre too.", "Densities of states are of both spins, and are converged to about 5%, except beside narrow peaks and in dips. Those at the Fermi level are averaged over about 0.1 eV, so beside a steep edge they take in its tail.", "The rest of the states lies in shells that aren't named, such as most elements' outer s, or in no orbital, as between the atoms. Most metals' empty p shells aren't projected on, so their neighbours' counts and shares take in part of that weight.", "The d shell of La is wide enough to take in part of the neighbours' states, so its weight in the filled states and at the Fermi level can be too high.", "The f shell of La is empty in the free atom, so its count is mixed in from other states, and its weight in the filled states and at the Fermi level depends much on the projection.", "These states are calculated without spin–orbit coupling, which would split In 5p."], "values": {"filled_shells": {"La 5d": {"electrons_per_atom": 2.5, "centre_eV": -2.18, "lower_mark_eV": -5.8, "upper_mark_eV": -0.5}, "La 4f": {"electrons_per_atom": 0.1, "centre_eV": -1.25, "lower_mark_eV": -3.9, "upper_mark_eV": -0.2}, "Ru 4d": {"electrons_per_atom": 7.6, "centre_eV": -1.7, "lower_mark_eV": -3.6, "upper_mark_eV": -0.6}, "In 5s": {"electrons_per_atom": 1.1, "centre_eV": -5.45, "lower_mark_eV": -7.9, "upper_mark_eV": -2.6}, "In 5p": {"electrons_per_atom": 1.8, "centre_eV": -2.8, "lower_mark_eV": -6.7, "upper_mark_eV": -0.6}}, "states_at_the_fermi_level_per_eV_per_atom": 0.37, "mean_states_per_eV_per_atom_in_ranges_from_the_fermi_level": {"−1.5 to 0 eV": 0.71, "−0.3 to 0 eV": 0.42, "0 to 0.3 eV": 0.38, "0 to 1.5 eV": 0.44}, "shares_at_the_fermi_level_percent": {"In 5p": 43, "Ru 4d": 29, "La 5d": 16, "In 5s": 5, "La 4f": 3, "the rest": 3}, "states_at_the_fermi_level_per_eV_per_atom_of_its_element": {"La 5d": 0.41, "La 4f": 0.084, "Ru 4d": 0.74, "In 5s": 0.028, "In 5p": 0.22}}, "structure": {"cell": {"a": 4.7, "c": 7.691}, "sites": [["La", "1a", 0, 0, 0], ["Ru", "1b", 0, 0, 0.5], ["In", "1c", 0.5, 0.5, 0], ["In", "4i", 0, 0.5, 0.3103]], "relaxed_in": "r²SCAN", "starting_structure": "a calculated one from the Open Quantum Materials Database"}, "ground_state": {"method": "r²SCAN", "program": "our DFT code", "energy_above_hull_meV_per_atom": 3, "magnetic_order": "none"}, "notes_on_the_results": {"notes": ["Within 1.5 eV of the Fermi level the density of states, per eV and atom and averaged over about 0.1 eV, is highest (1.29) at −0.90 eV. It stays above half of that from −1.18 to −0.63 eV. Within 1.5 eV of the Fermi level it is lowest (0.31) at +0.40 eV."]}, "run_times": {"this_property": ["Our DFT code, r²SCAN single point with density of states (7 atoms, 320 k-points, 1,764-point k-mesh for the density of states): 49 s on 4 vCPUs (AMD EPYC)."]}}